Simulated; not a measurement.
{"formula": "ScRuCu4", "space_group": "F-43m", "property": "plasma frequency and Fermi velocity", "method": {"name": "r²SCAN", "program": "The DFT code and BoltzTraP2 26.3.1", "known_error": "In our tests on 28 metals, its plasma frequencies missed the measured ones by 13% in the median and were mostly too high, most of all in the magnets Fe and FeSn, at 1.7 and 2.6 times the measured."}, "notes": ["BoltzTraP2 interpolated the bands from 104 irreducible k-points. The sums over the Fermi surface are at 300 K, without spin–orbit coupling. The plasma frequency is Drude's, unscreened. All electrons are taken to have one mean free path λ, which isn't calculated. Correlations that make electrons heavier are left out."], "structure": {"cell": {"a": 6.81}, "sites": [["Sc", "4a", 0, 0, 0], ["Ru", "4c", 0.25, 0.25, 0.25], ["Cu", "16e", 0.6245, 0.6245, 0.6245]], "relaxed_in": "r²SCAN", "starting_structure": "a calculated one from the Alexandria database"}, "values": {"plasma_frequency_eV": 2.48, "rms_fermi_velocity_1e5_m_per_s": 2.23, "resistivity_times_mean_free_path_1e-16_ohm_m2": 18.1}, "ground_state": {"method": "r²SCAN", "program": "dft", "energy_above_hull_meV_per_atom": 86, "magnetic_order": "none"}, "notes_on_the_results": {"notes": ["On their own k-mesh, these sums have 0.62 states per eV and atom at the Fermi level."]}, "run_times": {"this_property": ["r²SCAN single point with band energies, 3 runs (6 atoms, 8×8×8 k-mesh): from 14 s (bands at 45 k-points) to 63 s (bands at 320 k-points) on 4 vCPUs (Intel Xeon), summing to 99 s.", "BoltzTraP2, band interpolation and Boltzmann transport, 2 runs (6 atoms, 4 bands): 4 s (45 irreducible k-points) and 4 s (104 irreducible k-points) on 4 vCPUs (AMD EPYC).", "Together these used 7.1 vCPU-minutes."]}}